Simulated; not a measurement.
{"formula": "ZnGeN2", "space_group": "Pna2_1", "property": "spontaneous polarisation and its reversal", "method": {"name": "r²SCAN, by the Berry phase along a path from a relaxed non-polar structure, at 0 K", "program": "The DFT code, with our own scripts for that structure, the path, the branch and the barrier", "known_error": "No measurement tests this route's polarisation, but those of 22 ferroelectric phases were typically 28% from the measured ones in our tests."}, "notes": ["The polarisation by this route is the change from the reference, a non-polar structure halfway to the reversed crystal, on the one branch that the Berry phase follows over 7 points of a path from there to the crystal, which are interpolated and not relaxed. It is the charge that this route carries, and one that moves other atoms, or turns whole molecules, can give another size or the opposite sign.", "The reference was relaxed with its symmetry held, and is given with its own axes, origin and order of sites.", "The shifts of the crystal's sites run from the reference to the crystal, and are measured from the mean of the N atoms.", "The reference is the top of the path. Another route could be easier.", "The ideal field comes from the path's steepest slope of the energy against the polarisation, with the whole crystal turning over at once. Real crystals switch at far lower fields, by moving the walls between domains, if they don't break down first.", "Of two possible references that were found, DFT was given only the one that a learned potential, PET-OMat, chose after relaxing each itself. No value here is the potential's.", "The remaining notes are on the crystal's structure and ground state.", "The gap in r²SCAN is typically 20 to 30% too narrow, by our tests."], "caution": "Some of these results are doubtful; see the notes after them.", "structure": {"cell": {"a": 5.447, "b": 6.425, "c": 5.187}, "sites": [["Zn", "4a", 0.0837, 0.1245, 0], ["Ge", "4a", 0.0766, 0.6254, 0.0009], ["N", "4a", 0.0661, 0.61, 0.3596], ["N", "4a", 0.0979, 0.1403, 0.393]], "relaxed_in": "r²SCAN", "starting_structure": "a measured one from the Crystallography Open Database"}, "values": {"spontaneous_polarisation_μC_per_cm2": null, "switching_barrier_upper_bound_meV_per_atom": 303, "polar_well_depth_upper_bound_meV_per_atom": null, "ideal_switching_field_upper_bound_MV_per_cm": 53.6, "polarisation_by_this_route_μC_per_cm2": 135, "its_components_along_the_axes_μC_per_cm2": {"c": 135}, "quanta_between_branches_μC_per_cm2": {"c": 45.8}, "shifts_along_the_polarisation_Å": {"Zn": 0.64, "Ge": 0.65, "N1": -0.09, "N2": 0.09}, "reference_band_gap_eV": 1.63, "reference_energy_above_the_crystal_meV_per_atom": 303, "reference_structure": {"space_group": "Pnma", "cell": {"a": 5.659, "b": 4.706, "c": 6.714}, "sites": [["Zn", "4c", 0.0829, 0.25, 0.1185], ["Ge", "4c", 0.0766, 0.25, 0.6285], ["N", "4c", 0.4027, 0.25, 0.6395], ["N", "4c", 0.4333, 0.25, 0.1129]]}}, "ground_state": {"method": "r²SCAN", "program": "dft", "energy_above_hull_meV_per_atom": 0, "magnetic_order": "none"}, "notes_on_the_results": {"notes": ["The polarisation is given as this route's and not as the crystal's, since a path with a barrier of over 300 meV per atom doesn't show that a field could reverse the crystal.", "The path has a gap at every point that was calculated.", "The reference lies so high that it says little of how firmly the crystal is polar, and no depth is given for the polar well."]}, "run_times": {"this_property": ["The learned potential PET-OMat, screening of polarisation-switching paths (16 atoms, 2 paths): 14 s on 4 vCPUs (Intel Xeon).", "r²SCAN relaxation, 2 runs (16 atoms, 54 k-points): 11 s (2 steps) and 98 s (12 steps) on 4 vCPUs (AMD EPYC).", "r²SCAN single point (16 atoms, 240 k-points): 14 s on 4 vCPUs (AMD EPYC).", "r²SCAN single point with band energies (16 atoms, 54 k-points, bands at 93 k-points): 13 s on 16 vCPUs (AMD EPYC).", "r²SCAN single point with band energies (16 atoms, 54 k-points, bands at 16 k-points): 8 s on 4 vCPUs (AMD EPYC).", "r²SCAN single point with Berry-phase polarisation, 7 runs (16 atoms, 210 k-points): 34 to 54 s each on 4 vCPUs (AMD EPYC), summing to 5.1 min.", "Together these used 33 vCPU-minutes."]}}